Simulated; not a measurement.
{"formula": "MgMn6GaGe5", "space_group": "Cm", "property": "electric field gradients and quadrupole couplings", "method": {"name": "r²SCAN", "program": "dft", "known_error": "In our tests on 74 crystals, none a known magnet or with a U, 83 quadrupole couplings lay typically 10% from the measured ones, but small ones can be far off, and in four salts with nearly degenerate d orbitals Fe's Mössbauer splittings were mostly 1.6 to 3 times too large."}, "notes": ["The gradients are for atoms at rest. Vzz is the tensor's principal value of largest size. A coupling is the size of eQVzz/h, for the isotope's tabulated quadrupole moment Q (Stone, IAEA, INDC(NDS)-0833, 2021). A site's number counts its element's sites in the structure's order.", "The gradients are those of the magnetic state, whose order, uneven filling of the orbitals or slight distortion can give a site a gradient or an asymmetry that the structure's symmetry forbids. Where it makes a site's atoms differ, the largest is given. An NQR line leaves out the hyperfine field of that order, which would split it.", "The remaining notes are on the crystal's structure and ground state.", "r²SCAN can give a metal moments that are too large, or that the real one lacks, and can choose the wrong order.", "r²SCAN's large moments on Mn made several metals' volumes over 5% too large in our tests."], "caution": "Some of these results are doubtful; see the notes after them.", "structure": {"cell": {"a": 9.148, "b": 5.299, "c": 8.093, "beta": 90}, "sites": [["Mg", "2a", 0, 0, 0], ["Mn", "2a", 0.4988, 0, 0.2406], ["Mn", "2a", 0.4991, 0, 0.7278], ["Mn", "4b", 0.2504, 0.2485, 0.231], ["Mn", "4b", 0.2509, 0.2488, 0.7394], ["Ga", "2a", 0.0043, 0, 0.3365], ["Ge", "2a", 0.0054, 0, 0.6564], ["Ge", "2a", 0.3199, 0, 0.4824], ["Ge", "2a", 0.3359, 0, 0.987], ["Ge", "2a", 0.6609, 0, 0.9877], ["Ge", "2a", 0.6736, 0, 0.4809]], "relaxed_in": "r²SCAN", "starting_structure": "a calculated one, made by putting other elements into a structure from the Materials Project or the Crystallography Open Database and relaxing it with the learned potential PET-OMat"}, "values": {"sites": {"Mg": {"Vzz_1e21_V_per_m2": -0.83, "asymmetry": 0.06, "isotope": "25Mg", "quadrupole_coupling_size_MHz": 4.02, "highest_NQR_line_MHz": 1.2}, "Mn1": {"Vzz_1e21_V_per_m2": 4.0, "asymmetry": 0.89, "isotope": "55Mn", "quadrupole_coupling_size_MHz": 31.9, "highest_NQR_line_MHz": 8.58}, "Mn2": {"Vzz_1e21_V_per_m2": -4.36, "asymmetry": 0.67, "isotope": "55Mn", "quadrupole_coupling_size_MHz": 34.8, "highest_NQR_line_MHz": 9.7}, "Mn3": {"Vzz_1e21_V_per_m2": -4.61, "asymmetry": 0.53, "isotope": "55Mn", "quadrupole_coupling_size_MHz": 36.7, "highest_NQR_line_MHz": 10.5}, "Mn4": {"Vzz_1e21_V_per_m2": -5.12, "asymmetry": 0.36, "isotope": "55Mn", "quadrupole_coupling_size_MHz": 40.8, "highest_NQR_line_MHz": 12.0}, "Ga": {"Vzz_1e21_V_per_m2": 1.52, "asymmetry": 0.36, "Vzz_axis": "at 82° to its shortest bond (to Ge)", "isotope": "69Ga", "quadrupole_coupling_size_MHz": 6.3, "highest_NQR_line_MHz": 3.21}, "Ge1": {"Vzz_1e21_V_per_m2": -3.95, "asymmetry": 0.76, "isotope": "73Ge", "quadrupole_coupling_size_MHz": 18.7, "highest_NQR_line_MHz": 2.97}, "Ge2": {"Vzz_1e21_V_per_m2": -15.2, "asymmetry": 0.2, "isotope": "73Ge", "quadrupole_coupling_size_MHz": 71.9, "highest_NQR_line_MHz": 11.9}, "Ge3": {"Vzz_1e21_V_per_m2": -15.0, "asymmetry": 0.23, "isotope": "73Ge", "quadrupole_coupling_size_MHz": 71.1, "highest_NQR_line_MHz": 11.8}, "Ge4": {"Vzz_1e21_V_per_m2": -13.4, "asymmetry": 0.43, "isotope": "73Ge", "quadrupole_coupling_size_MHz": 63.4, "highest_NQR_line_MHz": 10.4}, "Ge5": {"Vzz_1e21_V_per_m2": -15.0, "asymmetry": 0.12, "isotope": "73Ge", "quadrupole_coupling_size_MHz": 71.0, "highest_NQR_line_MHz": 11.8}}}, "ground_state": {"method": "r²SCAN", "program": "dft", "energy_above_hull_meV_per_atom": 64, "magnetic_order": "antiferromagnetic"}, "notes_on_the_results": {"notes": ["By Löwdin's projections, Ga's p orbital along the axis of Vzz holds 0.82 electrons, and the two across it 0.85 each on average. These counts move charge from anions to cations, so they compare only between sites with like neighbours, and to about 0.03 electron. In our tests an imbalance of under 0.2 electron followed the gradient poorly.", "At Mg, Mn1, Mn2, Mn3, Mn4, Ge1, Ge2, Ge3, Ge4 and Ge5, a coarser mesh of k-points may change the gradient by up to a quarter, or by 0.04 × 10²¹ V/m² where it is small.", "Where the asymmetry is near 1, Vzz's sign and axis say little.", "The remaining notes are on the crystal's structure and ground state.", "The crystal's structure is within 0.1 Å of space group Cmm2.", "The crystal's relaxation began in space group P6mm with 13 atoms in the primitive cell, and didn't keep that symmetry."]}, "run_times": {"this_property": ["r²SCAN single point with electric field gradients, 2 runs (26 atoms, spin-polarised): 93 s (144 k-points) and 2.8 min (240 k-points) on 16 vCPUs (AMD EPYC).", "r²SCAN single point (26 atoms, 300 k-points, spin-polarised): 4.6 min on 16 vCPUs (AMD EPYC).", "Together these used 2.4 vCPU-hours."]}}